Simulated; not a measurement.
{"formula": "Sc4GeTe3", "space_group": "Cmmm", "property": "relaxed structure and formation energy", "method": {"name": "r²SCAN", "program": "dft", "known_error": "On compounds other than oxides and halides in our tests, it missed measured formation enthalpies by 0.06 eV per atom and volumes by 1.6% on average. Its competing phases and elements may have used any of our builds. Put on one zero, their energies agreed within 0.13 meV per atom in nine of ten, but about one magnetic run in fifty ended in another state."}, "notes": ["A learned potential took the relaxation's first steps, and DFT finished it. No distortion of lower symmetry was looked for, except any that an order of spins or orbitals brings, so the crystal may be unstable against one.", "The values with spin–orbit coupling rest on a further run, with no atom moved. All the others leave it out.", "The hull is built from a list of measured and predicted phases of these elements, in the same method. Most of those were relaxed by a learned potential and then loosely by DFT, which in a few left the potential's cell as it was.", "In our tests the cohesive energies of 22 transition metals missed by 0.4 eV per atom on average, and a compound carries its elements' errors in proportion.", "The states at the Fermi level are averaged over about 0.1 eV.", "A label such as Sc1 counts that element's sites, in the structure's order.", "The formation energy is relative to hcp Sc (ferromagnetic in r²SCAN, unlike the real metal; the moments lower that metal by about 40 meV per Sc atom), diamond Ge and trigonal Te.", "Our list of phases has no other structure of this formula, so none was compared."], "structure": {"cell": {"a": 8.271, "b": 11.621, "c": 4.076}, "sites": [["Sc", "4g", 0.2794, 0, 0], ["Sc", "4j", 0, 0.2689, 0.5], ["Ge", "2c", 0.5, 0, 0.5], ["Te", "2d", 0, 0, 0.5], ["Te", "4e", 0.25, 0.25, 0]], "relaxed_in": "r²SCAN", "before_relaxation": {"source": "a calculated one from the Alexandria database", "space_group": "Cmmm", "cell": {"a": 8.277, "b": 11.643, "c": 4.081}, "sites": [["Sc", "4g", 0.2787, 0, 0], ["Sc", "4j", 0, 0.2686, 0.5], ["Ge", "2c", 0.5, 0, 0.5], ["Te", "2d", 0, 0, 0.5], ["Te", "4e", 0.25, 0.25, 0]]}}, "values": {"formation_energy_eV_per_atom": -1.268, "energy_above_hull_meV_per_atom": 15, "cohesive_energy_eV_per_atom": 4.62, "band_gap_eV": 0.0, "states_at_fermi_level_per_eV_per_atom": 0.49, "unenhanced_sommerfeld_coefficient_mJ_per_K2_per_mol_of_atoms": 1.16, "density_g_per_cm3": 5.39, "volume_Å3_per_atom": 24.48, "magnetic_order": "none", "formation_energy_with_spin_orbit_eV_per_atom": -1.261, "band_gap_with_spin_orbit_eV": 0.0, "states_at_fermi_level_with_spin_orbit_per_eV_per_atom": 0.49, "dimensions_of_bonding": 3, "is_polar": false, "nearest_neighbours_Å": {"Sc–Ge": 2.69, "Sc–Te": 2.91}, "neighbours": {"Sc1": "2 Ge at 2.74 Å, 4 Te (2 at 2.92 and 2 at 3.08 Å) and 1 Sc at 3.65 Å", "Sc2": "1 Ge at 2.69 Å and 5 Te (4 at 2.91 and 1 at 3.12 Å)", "Ge": "6 Sc (2 at 2.69 and 4 at 2.74 Å) [octahedron, angles 84 to 96°]", "Te1": "6 Sc (4 at 3.08 and 2 at 3.12 Å)", "Te2": "6 Sc (4 at 2.91 and 2 at 2.92 Å)"}, "lowest_mixture_of_other_formulas": [{"formula": "Sc3GeTe2", "space_group": "Fddd", "share_of_atoms": 0.525, "formation_energy_eV_per_atom": -1.263, "structure_is_from": "Alexandria"}, {"formula": "Sc7Te8", "space_group": "P-1", "share_of_atoms": 0.375, "formation_energy_eV_per_atom": -1.411, "structure_is_from": "our own calculations"}, {"formula": "Sc5Ge3", "space_group": "P6_3/mcm", "share_of_atoms": 0.1, "formation_energy_eV_per_atom": -0.919, "structure_is_from": "the Materials Project"}], "energy_above_that_mixture_meV_per_atom": 15}, "notes_on_the_results": {"notes": ["Through its 4 Te, Sc1 shares edges with 5 Sc, and corners with 10 Sc (Sc–Te–Sc 82 to 180°). Through its 5 Te, Sc2 shares edges with 8 Sc, and corners with 9 Sc (Sc–Te–Sc 82 to 180°). That count leaves out Ge.", "The relaxed crystal is itself among the listed phases, one from Alexandria.", "No lower state came from starting with parallel spins."]}, "run_times": {"relaxation_and_ground_state": ["The learned potential PET-MAD, first guess at the structure, which DFT may not use (8 atoms): 10 s on 4 vCPUs (Intel Xeon).", "r²SCAN single point, 5 runs (8 atoms): from 6 s (180 k-points, light settings) to 18 s (54 k-points, spin-polarised) on 4 vCPUs, summing to 67 s.", "r²SCAN relaxation (8 atoms, 224 k-points, 5 steps): 38 s on 4 vCPUs (Intel Xeon Platinum 8375C).", "r²SCAN single point with band energies (8 atoms, 240 k-points, bands at 185 k-points): 18 s on 4 vCPUs (AMD EPYC 9R45).", "r²SCAN single point with density of states (8 atoms, 96 k-points, 768-point k-mesh for the density of states): 13 s on 4 vCPUs (AMD EPYC).", "r²SCAN+SOC single point with density of states (8 atoms, 96 k-points, 768-point k-mesh for the density of states): 77 s on 4 vCPUs (Intel Xeon Platinum 8259CL).", "Together these used 15 vCPU-minutes."]}}